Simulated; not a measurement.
{"property": "capture of carriers at a defect's level", "host": "tetragonal SrTiO₃", "formula": "SrTiO3", "space_group": "I4/mcm", "defect": "Cr on a site of Ti", "symbol": "Cr_Ti", "level": "(+1/0)", "series": ["Capture at the levels of Cr_Ti in tetragonal SrTiO₃", "Capture at the (+1/0) level of Cr_Ti in tetragonal SrTiO₃, alone and with a neighbouring defect", "Capture at the (+1/0) level of defects on a site of Ti in tetragonal SrTiO₃", "Capture at the (+1/0) level of Cr on a cation's site, in several hosts"], "method": "Every value is calculated by DFT, and not measured, in our plane-wave PAW DFT code. Each is under its method's name: the screened hybrid HSE06; DD-r²SCAN, which is r²SCAN with a share of 1/ε∞ = 0.177 of unscreened exact exchange; the middle-range hybrid HISS; or plain r²SCAN, whose gap is too narrow. The cell has 130 sites, on r²SCAN's lattice, with one mean-value k-point and smooth cutoffs centred on 510 eV (HSE06 and HISS) and 540 eV (DD-r²SCAN and r²SCAN). Each charge's start came from a search of many sites, shapes and spins in r²SCAN and HSE06. HSE06 relaxed those starts. To find two states that a downhill path joins, one charge's structure is then given the other charge and relaxed. Each method relaxed both states at those spins, and followed each along the line through the minima, with closed shells kept unpolarised. Lower electronic states were searched for at both minima's structures, and not at the other points. The points take a looser SCF tolerance than the default, which moved a test's energy by under 0.2 meV. Where the carrier leaves its orbital on the defect, the difference of the two curves is extended as a straight line. Levels have Kumagai and Oba's correction (Phys. Rev. B 89, 195205), and count from that method's own band edges. The ions beyond the cell are added, as a second vibration that a point charge displaces, to the relaxation energies, Huang–Rhys factors, light, barriers and cross-sections. Cross-sections follow Alkauskas, Yan and Van de Walle (Phys. Rev. B 90, 075202), on each method's anharmonic curves. All take HSE06's electron–phonon coupling with the bands within 26 meV of the edge, uncorrected for the cell's charge, and a point charge's Sommerfeld factor at HSE06's harmonic mean mass. That analysis is by our own code. There is no spin–orbit coupling, dispersion term, vibrational entropy or narrowing of the gap by vibrations.", "lab_check": {"result": "This kind missed most of the marks that were set before it was compared with measurements. Only its levels passed. The figures are HSE06's, mostly for Si, Ge and GaN, and no gate oxide or silicon nitride was checked.", "levels": "Passed in HSE06 and DD-r²SCAN, and missed in the other two. 55 of 57 were found, and missed by 0.13 eV on average (10% of the gap), and by up to 0.67. DD-r²SCAN's missed by 0.13, HISS's by 0.18 and r²SCAN's by 0.28. Differences within a host missed by 0.14 eV, which is 90% of their mean size, though those over 0.2 eV had the right sign in 93% of pairs. The only three in oxides (Ga₂O₃ and ZnO) were all about 0.4 eV too shallow (34 to 71% of their depth). HSE06's gaps of GaN and AlN are 8% too narrow, and the other hybrids' 5 to 16% too wide. Oxides' gaps may be further off.", "relaxation_energies": "Missed. 20 were too large by 0.17 eV on average (53% of the measured mean), as an offset and not a factor, and the other hybrids' were larger still. In GaN about 0.07 eV of that comes from how the measured ones are defined. Changes within a host were good to 28%, and those over 0.1 eV had the right sign in 96% of pairs. Ten phonon energies were 37% too low, largely as they leave out the ions beyond the cell.", "light": "Missed. All 16 energies were too low, by 0.45 eV on average (17%; DD-r²SCAN's missed by 12% and HISS's by 11%) and by up to 1.3 in ZnO, though changes over 0.2 eV within a host all had the right sign. Ten widths in GaN were within 11% on average, but their order was unreliable.", "cross_sections": "Missed badly. 30 of 44 got a value. The 16 that release under three times their relaxation energy were off by a median factor of 10, and by up to 10⁵. The other 14 were off by a median factor of about 6,000, and by up to 10¹⁰ or more, nearly all too low, as were all 7 at attractive centres.", "barriers": "Missed. The cross-sections' own had a value for only 11, which missed by 0.02 eV on average, or as much as their size. Of the 16 classical barriers on the curves, 8 were under 0.1 eV, and the rest were 0.12 to 2.3 eV. So a high barrier or a small cross-section here doesn't show that the real capture is slow."}, "known_error": "A random sample, of 69 levels of 25 defects, was repeated in HSE06 in a cell about twice as large, at one k-point. In gaps over 2 eV the levels moved by 0.3% of the gap on average, the relaxation energies by 1.5% of their mean and the barriers by 5% of theirs. In narrower gaps those were 1.3%, 7% and 27%, the last mostly in a few cases. Cross-sections typically moved under twofold, but at worst by over 10⁵ (in Ge). By the later, fuller set of those repeats, about one in nine distances between the minima, and one in seven Huang–Rhys factors, moved by 10% or more. Searching 26 crossings in all coordinates changed their barriers by about 20% of their mean, and lowered 5 by over 0.1 eV. In a small cell, VASP's HSE06 repeated 172 sums of the two relaxation energies to 0.3% of their mean in the wider gaps, and to 0.5% in the narrower. In one more it ended in another electronic state, and was 55% higher. A barrier that rests on an extended curve is rough. Searching 47 defects again, with three times the random moves, found a state that was over 0.1 eV lower at 5 of their 154 stable charges (3%), all in oxides.", "definitions": "Q is the mass-weighted distance along the straight line from the higher charge's minimum (x = 0) to the lower's (x = 1). A charge's relaxation energy is its energy at the other's structure above its own minimum. Its phonon energy is from the cell's curvature along Q about that minimum, and its Huang–Rhys factor counts the phonons in its relaxation. A barrier on the curves is the least classical energy at which the two states meet, with the carrier at its band's edge. Tunnelling or a crossing off the line can make a real activation energy far lower, and a repulsive centre's field adds to it. Marcus's is (released − λ)²/4λ, for the mean relaxation energy λ, where the two are within twofold. A capture is inverted if it releases more than the final charge's relaxation energy. Light's energies are vertical ones, between the level and that band's edge. They're given where they lie in the gap and both charges keep the carrier on the defect, and don't show that it glows. A width is at half height, for a Gaussian. It takes one vibration along the line for all those in the cell, and so is narrower than they would give wherever soft and stiff ones both take part. A cross-section is for direct capture by many phonons alone, into one final structure, and is the coefficient over √(3kT/m), with the density-of-states mass. It leaves out capture through excited or hydrogen-like states, other vibrations, Auger capture and light, so a real one can be far larger. The carrier is taken to be in its band, though many oxides trap holes by themselves. A host's atom between the sites, with an empty site beside it, has sometimes just swung aside by about 1 Å, with its bonds whole. A small v is a vacancy.", "notes_with_values_in_HSE06_unless_they_name_another_method": ["This host has a very soft polar vibration, so its values depend more than most on the cell and the lattice.", "Some of these results are doubtful; see the notes after them."], "band_gap_eV": {"HSE06": 3.35, "DD-r²SCAN": 3.75, "HISS": 4.06, "r²SCAN": 2.3}, "level_above_valence_band_eV": {"HSE06": 0.91, "DD-r²SCAN": 0.98, "HISS": 0.88, "r²SCAN": 0.7}, "distance_between_the_minima_u½Å": {"HSE06": 2.97, "DD-r²SCAN": 2.92, "HISS": 2.96, "r²SCAN": 3.65}, "longest_move_of_an_atom_Å": {"HSE06": 0.23, "DD-r²SCAN": 0.22, "HISS": 0.24, "r²SCAN": 0.19}, "part_of_each_relaxation_energy_from_ions_beyond_the_cell_eV": 0.31, "states": [{"charge": 1, "net_spin_μB": 1, "structure_in_HSE06": "One Cr lies on a 6-fold site of Ti, with 6 O at 1.75 to 2.12 Å.", "relaxation_energy_eV": {"HSE06": 1.08, "DD-r²SCAN": 1.06, "HISS": 1.21, "r²SCAN": 0.85}, "phonon_energy_meV": {"HSE06": 34, "DD-r²SCAN": 33, "HISS": 36, "r²SCAN": 21}, "Huang_Rhys_factor": {"HSE06": 26.0, "DD-r²SCAN": 26.0, "HISS": 28.0, "r²SCAN": 29.0}}, {"charge": 0, "net_spin_μB": 2, "structure_in_HSE06": "One Cr lies on a 6-fold site of Ti, with 6 O at 1.80 to 2.02 Å.", "relaxation_energy_eV": {"HSE06": 1.24, "DD-r²SCAN": 1.23, "HISS": 1.38, "r²SCAN": 1.02}, "phonon_energy_meV": {"HSE06": 33, "DD-r²SCAN": 32, "HISS": 35, "r²SCAN": 22}, "Huang_Rhys_factor": {"HSE06": 31.0, "DD-r²SCAN": 32.0, "HISS": 34.0, "r²SCAN": 35.0}}], "electron_capture": {"reaction": "Cr_Ti(+1) + e⁻ → Cr_Ti(0)", "centre": "attractive", "energy_released_eV": {"HSE06": 2.44, "DD-r²SCAN": 2.77, "HISS": 3.18, "r²SCAN": 1.6}, "Marcus's_barrier_eV": {"HSE06": 0.35, "DD-r²SCAN": 0.57, "HISS": 0.68, "r²SCAN": 0.12}, "emitted_light_eV": {"HSE06": 1.2, "DD-r²SCAN": 1.53, "HISS": 1.8, "r²SCAN": 0.58}, "its_width_at_0_K_eV": {"HSE06": 0.54, "DD-r²SCAN": 0.54, "HISS": 0.58}, "doubts_on_the_cross_section": "An attractive centre often captures much faster through its hydrogen-like states.", "direct_multiphonon_cross_section_at_300_K_cm²": {"HSE06": 2.5e-19, "DD-r²SCAN": 4.3e-21, "HISS": 3e-22, "r²SCAN": 7.1e-17}, "its_range_among_the_hybrids_in_decades": 2.9, "in_HSE06": {"coupling_eV_per_u½Å": 0.026, "coupling_taken_at": "Cr_Ti(+1)", "Sommerfeld_factor_at_300_K": 1.2, "coefficient_at_300_K_cm³_per_s": 2.9e-12, "cross_section_cm²": {"150 K": 8.9e-20, "450 K": 7.9e-19}, "its_activation_energy_near_300_K_eV": 0.06}}, "hole_capture": {"reaction": "Cr_Ti(0) + h⁺ → Cr_Ti(+1)", "centre": "neutral", "energy_released_eV": {"HSE06": 0.91, "DD-r²SCAN": 0.98, "HISS": 0.88, "r²SCAN": 0.7}, "barrier_rests_on_an_extended_curve_in": "HSE06, DD-r²SCAN, HISS and r²SCAN", "barrier_on_the_curves_eV": {"HSE06": 0.01, "DD-r²SCAN": 0.0, "HISS": 0.03, "r²SCAN": 0.01}, "Marcus's_barrier_eV": {"HSE06": 0.01, "DD-r²SCAN": 0.01, "HISS": 0.03, "r²SCAN": 0.01}, "absorbed_light_that_frees_the_carrier_eV": {"HSE06": 2.15, "DD-r²SCAN": 2.22, "HISS": 2.26, "r²SCAN": 1.72}, "direct_multiphonon_cross_section_at_300_K_cm²": {"HSE06": 7e-15, "DD-r²SCAN": 8.8e-15, "HISS": 3e-15, "r²SCAN": 1.2e-14}, "its_range_among_the_hybrids_in_decades": 0.5, "in_HSE06": {"coupling_eV_per_u½Å": 0.018, "coupling_taken_at": "Cr_Ti(+1)", "Sommerfeld_factor_at_300_K": 1.0, "coefficient_at_300_K_cm³_per_s": 4.6e-08, "cross_section_cm²": {"150 K": 1.1e-14, "450 K": 5.3e-15}, "its_activation_energy_near_300_K_eV": -0.02}}, "agreement_between_methods": {"the_level_lies": {"in the gap's lower half": "HSE06, DD-r²SCAN, HISS and r²SCAN"}, "the_lower_barrier_on_the_curves_is": {"the hole's": "HSE06, DD-r²SCAN, HISS and r²SCAN"}, "the_electron's_capture_is": {"inverted": "HSE06, DD-r²SCAN, HISS and r²SCAN"}, "the_hole's_capture_is": {"not inverted": "HSE06, DD-r²SCAN, HISS and r²SCAN"}, "range_of_λ_among_the_hybrids_as_percent_of_its_mean": 12}, "atoms_in_HSE06": {"orbital_that_takes_the_carrier": "By Löwdin's projections at x = 0.5 and one k-point, which can make like atoms differ, it has 62% on Cr1 (mostly d), 13% on O1 (mostly p), 9% on O2 (mostly p) and 6% on O4 (mostly p), and 1% on the half of the atoms that is furthest from the defect.", "bonds_and_near_distances_that_change_most_Å_from_+1_to_0": ["Ti2–O2 2.272 → 1.917", "O2–Cr1 1.751 → 1.977", "Ti2–O7 1.825 → 2.020", "Ti1–O4 2.110 → 1.930", "O4–Cr1 1.777 → 1.953", "Ti3–O1 2.280 → 2.109"], "columns": "atom | place at x = 0, in Å from the defect's middle | move to x = 1, in Å | moments at x = 0 and 1, in μB | Bader charges likewise", "nearest_atoms": ["Cr1 | 0.00 0.00 0.00 | -0.08 -0.04 0.06 | 0.99 1.85 | 2.25 2.14", "O1 | -1.31 1.14 0.21 | -0.03 0.12 0.00 | -0.07 0.00 | -1.17 -1.28", "O2 | 1.08 -1.37 0.16 | 0.20 -0.10 -0.05 | -0.07 0.01 | -1.18 -1.32", "O3 | -0.10 -0.07 -1.77 | 0.00 -0.03 0.03 | 0.05 0.00 | -1.22 -1.27", "O4 | 1.29 1.22 0.04 | 0.07 0.06 0.03 | 0.05 0.04 | -1.23 -1.33", "O5 | -1.52 -1.45 0.13 | 0.04 0.01 0.03 | 0.01 0.03 | -1.29 -1.31", "O6 | -0.01 -0.05 2.12 | 0.03 -0.06 -0.05 | 0.01 0.01 | -1.29 -1.32", "Sr1 | 2.71 -0.04 -1.91 | -0.04 0.01 0.03 | 0.00 0.00 | 1.64 1.64", "Sr2 | -0.06 2.73 -1.90 | 0.00 -0.04 0.03 | 0.00 0.00 | 1.65 1.64", "Sr3 | -0.04 -2.80 -1.88 | -0.02 0.01 0.00 | 0.00 0.00 | 1.65 1.64", "Sr4 | 2.69 -0.04 2.04 | -0.01 0.01 -0.03 | 0.00 0.00 | 1.64 1.64", "Sr5 | -2.79 -0.05 -1.89 | -0.01 0.00 0.01 | 0.00 0.00 | 1.64 1.64", "Sr6 | -0.05 2.71 2.03 | 0.00 -0.01 -0.02 | 0.00 0.00 | 1.65 1.64", "Sr7 | -2.78 -0.06 2.03 | -0.03 0.02 -0.02 | 0.00 0.00 | 1.64 1.64", "Ti1 | 2.71 2.78 0.05 | -0.06 -0.07 0.00 | 0.00 0.01 | 2.39 2.40", "Ti2 | 2.79 -2.87 0.08 | -0.09 0.10 -0.02 | 0.00 0.00 | 2.38 2.40", "Ti3 | -2.89 2.78 0.06 | 0.06 -0.03 -0.01 | 0.00 0.00 | 2.38 2.39", "O7 | 4.08 -4.15 0.16 | 0.03 -0.05 0.03 | 0.00 0.00 | -1.32 -1.35"]}, "curves_in_HSE06": {"columns": "x | Q in u½Å | the cell's energy in eV above its own minimum, of Cr_Ti(+1) | of Cr_Ti(0). Brackets mark a point that the curve leaves out, as one charge's electrons are changing their state there or before it, and a dash one that wasn't obtained.", "points": ["-1.16 | -3.45 | 2.637 | (5.399)", "-0.90 | -2.68 | 1.436 | 4.064", "-0.64 | -1.89 | 0.638 | 2.767", "-0.37 | -1.11 | 0.197 | 1.828", "0.00 | 0.00 | 0.000 | 0.927", "0.25 | 0.74 | 0.066 | 0.528", "0.50 | 1.48 | 0.236 | 0.244", "0.75 | 2.23 | 0.479 | 0.065", "1.00 | 2.97 | (0.764) | 0.000", "1.37 | 4.08 | (1.291) | 0.191", "1.64 | 4.87 | – | 0.657", "1.89 | 5.60 | – | 1.451", "2.12 | 6.28 | – | 2.668"]}, "host_crystal": {"primitive_cell_Å": ["-5.5178 0.0000 0.0000", "0.0000 -5.5178 0.0000", "2.7589 2.7589 3.9129"], "supercell_matrix": [[-2, 1, 0], [-1, -1, 1], [2, 1, 3]], "nearest_image_Å": 12.3, "means_over_directions_in_r²SCAN": {"optical_permittivity": 5.65, "static_permittivity": 335.0, "mean_longitudinal_optical_phonon_meV": 91}, "masses_of_one_band_and_valley_in_HSE06": {"electron": {"density_of_states": 1.0, "harmonic_mean": 0.59}, "hole": {"density_of_states": 3.2, "harmonic_mean": 1.2}}}, "notes_on_the_results": {"notes_with_values_in_HSE06_unless_they_name_another_method": ["In HSE06, DD-r²SCAN, HISS and r²SCAN the carrier changes its orbital on the defect between the minima. The curves keep to one orbital, so barriers beyond that change are less sure.", "In the search for starts, HSE06's perfect cell of this host gained energy by distorting, and a defect's two charges may take unequal parts of that gain."]}, "run_times": ["HSE06 relaxation and search for lower electronic states in our DFT code, 3 runs (130 atoms): 30 to 40 s each on one H100.", "HSE06 in our DFT code: both charges' relaxations, the points of both curves, and the searches for lower electronic states (130 atoms): 268 s on one H100.", "HSE06 relaxation of the perfect supercell, and band edges in the primitive cell, in our DFT code (130 atoms): 22 s on one H100.", "HSE06 electron–phonon couplings with the band edges in our DFT code (130 atoms): 82 s on one H100.", "DD-r²SCAN in our DFT code: both charges' relaxations, the points of both curves, and the searches for lower electronic states (130 atoms): 289 s on one H100.", "DD-r²SCAN relaxation of the perfect supercell, and band edges in the primitive cell, in our DFT code (130 atoms): 32 s on one H100.", "HISS in our DFT code: both charges' relaxations, the points of both curves, and the searches for lower electronic states (130 atoms): 358 s on one H100.", "HISS relaxation of the perfect supercell, and band edges in the primitive cell, in our DFT code (130 atoms): 38 s on one H100.", "r²SCAN in our DFT code: both charges' relaxations, the points of both curves, and the searches for lower electronic states (130 atoms): 1,315 s on 32 vCPUs (AMD EPYC 9755).", "r²SCAN relaxation of the perfect supercell, and band edges in the primitive cell, in our DFT code (130 atoms): 18 s on 32 vCPUs (Intel Xeon)."]}